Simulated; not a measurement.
{"formula": "MgPt2B", "space_group": "P6_222", "property": "orbital make-up of the electronic states", "method": {"name": "r²SCAN, with Löwdin's projections of the states", "program": "our DFT code", "known_error": "In our tests on 61 crystals, our DFT code and VASP agreed within 0.05 eV on a centre and 1 point on a share nine times in ten, but another choice of orbitals often changes a share by 10 to 60% of itself, and typically moves a centre by 0.1 eV, or by 0.3 for an early metal's d and 0.7 for a metal's p."}, "notes": ["Our DFT code projects the states on free atoms' orbitals, made orthogonal by Löwdin's method, and our own script averages over energy, so counts and shares are approximate.", "A shell's centre is the mean energy of the middle 80% of its filled states, over all its element's atoms, and its marks are the means around their 10% and 90% points. Its count includes its share of the bonds, so a formally empty shell has one too.", "Energies are from the Fermi level, and states are counted down to −12 eV, or −17 for B 2p. A shell may have gaps between its marks, so its centre is a mean and needn't be a level. Weight in a distant band can pull a mark far out, and the centre too.", "Densities of states are of both spins, and are converged to about 5%, except beside narrow peaks and in dips. Those at the Fermi level are averaged over about 0.1 eV, so beside a steep edge they take in its tail.", "The rest of the states lies in shells that aren't named, such as most elements' outer s, or in no orbital, as between the atoms. Most metals' empty p shells aren't projected on, so their neighbours' counts and shares take in part of that weight.", "These states are calculated without spin–orbit coupling, which would split Pt 5d."], "values": {"filled_shells": {"Pt 5d": {"electrons_per_atom": 9.0, "centre_eV": -3.73, "lower_mark_eV": -6.3, "upper_mark_eV": -1.6}, "B 2p": {"electrons_per_atom": 2.7, "centre_eV": -4.71, "lower_mark_eV": -7.0, "upper_mark_eV": -0.8}}, "states_at_the_fermi_level_per_eV_per_atom": 0.38, "mean_states_per_eV_per_atom_in_ranges_from_the_fermi_level": {"−1.5 to 0 eV": 0.4, "−0.3 to 0 eV": 0.38, "0 to 0.3 eV": 0.35, "0 to 1.5 eV": 0.2}, "shares_at_the_fermi_level_percent": {"Pt 5d": 37, "B 2p": 30, "the rest": 34}, "states_at_the_fermi_level_per_eV_per_atom_of_its_element": {"Pt 5d": 0.28, "B 2p": 0.45}}, "structure": {"cell": {"a": 5.221, "c": 7.573}, "sites": [["Mg", "3c", 0.5, 0, 0], ["Pt", "6i", 0.1477, 0.2954, 0], ["B", "3d", 0.5, 0, 0.5]], "relaxed_in": "r²SCAN", "starting_structure": "a calculated one, made by putting other elements into a structure from the Materials Project or the Crystallography Open Database and relaxing it with the learned potential PET-OMat"}, "ground_state": {"method": "r²SCAN", "program": "our DFT code", "energy_above_hull_meV_per_atom": 52, "magnetic_order": "none"}, "notes_on_the_results": {"notes": ["Within 1.5 eV of the Fermi level the density of states, per eV and atom and averaged over about 0.1 eV, is highest (0.58) at the lower end of that range. Within 1.5 eV of the Fermi level it is lowest (0.13) at +0.70 eV."]}, "run_times": {"this_property": ["Our DFT code, r²SCAN single point with density of states (12 atoms, 320 k-points, 2,025-point k-mesh for the density of states): 25 s on 16 vCPUs (AMD EPYC)."]}}